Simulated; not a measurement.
{"formula": "Ti3O5", "space_group": "C2/c", "property": "core-level shift in X-ray photoemission", "of": {"line": "O 1s", "reference": "IrO₂, in space group 136"}, "method": {"name": "r²SCAN without a U or spin–orbit coupling, with a core electron lifted to the Fermi level on one atom in a supercell of 64 atoms, and the valence electrons relaxed (ΔSCF). Our own script subtracts the reference crystal's result", "program": "VASP 6.6.1", "known_error": "Our only tests on magnets were ten lines of Fe, Co, Ni, NiO, Co₃Sn₂S₂, CuBi₂O₄ and VN (to which r²SCAN gives moments), of which divalent Cu's lay 1.5 eV below the measured one, and the others from 0.7 below to 0.4 above, while in ionic oxides without moments most lines were about 1 eV too high."}, "notes": ["The spins were started in the crystal's ferromagnetic order, but without its U. The reference, IrO₂, is calculated with no moments allowed, so any shift includes what the moments themselves do.", "The sites of O are numbered as the structure lists them, and a value without a site is the mean over its atoms.", "A positive shift is a higher binding energy than the reference's. The initial-state part is from the level's depth in the ground state, and the screening part is positive where the hole is screened less well than in the reference. Satellites, vibrations and surfaces are left out.", "The level's depth is from the crystal's own cell, and the screening part from two runs of the supercell with the same settings, with the hole and without. There the hole's atom is a species of its own, and the others may have softer PAW files.", "The reference was calculated at its measured structure.", "The remaining notes are on the crystal's structure and ground state.", "A real form can lie above another if it is made at high pressure or temperature. DFT can also misrank two forms, as r²SCAN puts rutile above anatase, and hcp Co above bcc.", "r²SCAN+U can choose the wrong magnetic order, or give one to a crystal that really has none.", "A U can give moments to a compound with one d electron that really has none, as it does the metal SrVO₃, and VO₂, whose ions really pair."], "caution": "Some of these results are doubtful; see the notes after them.", "structure": {"cell": {"a": 10.406, "b": 5.056, "c": 7.191, "beta": 112.79}, "sites": [["Ti", "4a", 0, 0, 0], ["Ti", "8f", 0.1324, 0.4899, 0.227], ["O", "4e", 0, 0.1877, 0.25], ["O", "8f", 0.0744, 0.3348, 0.942], ["O", "8f", 0.1849, 0.1469, 0.6538]], "relaxed_in": "r²SCAN+U (U = 1.4 eV on Ti)", "starting_structure": "a measured one from the Crystallography Open Database"}, "values": {"binding_energy_from_the_fermi_level_eV": 530.53, "binding_energy_shift_eV": 0.53, "initial_state_part_eV": -0.01, "screening_part_eV": 0.54, "binding_energy_from_the_fermi_level_by_site_eV": {"O1": 530.61, "O2": 530.54, "O3": 530.48}, "binding_energy_shift_by_site_eV": {"O1": 0.61, "O2": 0.54, "O3": 0.48}, "initial_state_part_by_site_eV": {"O1": 0.06, "O2": -0.03, "O3": -0.03}, "screening_part_by_site_eV": {"O1": 0.54, "O2": 0.57, "O3": 0.51}, "counted_from": "the Fermi level", "reference_counted_from": "the Fermi level"}, "ground_state": {"method": "r²SCAN+U", "program": "our DFT code", "energy_above_hull_meV_per_atom": 14, "magnetic_order": "ferromagnetic", "kind_of_order_is_decided_in_this_method": false}, "notes_on_the_results": {"notes": ["A magnetic oxide or halide that has no gap here may be a false metal, whose orbitals can rearrange throughout the supercell once the hole lowers the symmetry, and so make the hole too cheap. A cell of 32 atoms gives the same cost within 0.1 eV, which shows no sign of such a rearrangement. It doesn't tell whether the real crystal has a gap.", "Its ground state has a gap, but any that it has in VASP's r²SCAN is too narrow to be told from none on this mesh, so it is treated as a metal.", "The remaining notes are on the crystal's structure and ground state.", "The crystal lies 14 meV per atom above another structure of this formula, one from our own calculations in space group Cmc2_1.", "The magnetic order is undecided, since the lowest states are too close to rank with confidence."]}, "run_times": {"this_property": ["VASP, r²SCAN ground state with its core levels, 2 runs: 61 s (6 atoms, 1,408 k-points) and 16 min (16 atoms, 480 k-points, spin-polarised) on 16 vCPUs.", "VASP, r²SCAN ΔSCF core-level binding energy from a ground state and a core-hole run, 7 runs: from 15 min (48 atoms, 75 k-points) to 2.2 h (64 atoms, 45 k-points, spin-polarised) on 16 vCPUs, summing to 6.1 h.", "Together these used 102 vCPU-hours.", "Its runs, timed or not, include those on its reference."]}}